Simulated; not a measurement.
{"formula": "YSc5Ag4", "space_group": "P4/mmm", "property": "plasma frequency and Fermi velocity", "method": {"name": "r²SCAN", "program": "The DFT code and BoltzTraP2 26.3.1", "known_error": "In our tests on 28 metals, its plasma frequencies missed the measured ones by 13% in the median and were mostly too high, most of all in the magnets Fe and FeSn, at 1.7 and 2.6 times the measured."}, "notes": ["BoltzTraP2 interpolated the bands from 630 irreducible k-points. The sums over the Fermi surface are at 300 K, without spin–orbit coupling. The plasma frequency is Drude's, unscreened. All electrons are taken to have one mean free path λ, which isn't calculated. Correlations that make electrons heavier are left out.", "These are the figures of the magnetic order that is given, and can change much with that order.", "The remaining notes are on the crystal's structure and ground state.", "r²SCAN can give a metal moments that are too large, or that the real one lacks, and can choose the wrong order."], "caution": "The crystal's structure or ground state is in some doubt; see the notes after the results.", "values": {"plasma_frequency_eV": 3.45, "rms_fermi_velocity_1e5_m_per_s": 3.51, "resistivity_times_mean_free_path_1e-16_ohm_m2": 15.8, "lowest_plasma_frequency_eV": 1.47, "highest_plasma_frequency_eV": 4.09, "resistivity_times_mean_free_path_along_best_axis_1e-16_ohm_m2": 11.5, "resistivity_times_mean_free_path_along_worst_axis_1e-16_ohm_m2": 62.0}, "structure": {"cell": {"a": 3.417, "c": 18.563}, "sites": [["Y", "1a", 0, 0, 0], ["Sc", "1d", 0.5, 0.5, 0.5], ["Sc", "2h", 0.5, 0.5, 0.1296], ["Sc", "2h", 0.5, 0.5, 0.3149], ["Ag", "2g", 0, 0, 0.2221], ["Ag", "2g", 0, 0, 0.4083]], "relaxed_in": "r²SCAN", "starting_structure": "a calculated one from the Alexandria database"}, "ground_state": {"method": "r²SCAN", "program": "dft", "energy_above_hull_meV_per_atom": 45, "magnetic_order": "antiferromagnetic"}, "notes_on_the_results": {"notes": ["The plasma frequency is 4.09 eV in the ab plane and 1.47 along c, with a root mean square of 3.45. On their own k-mesh, these sums have 0.80 states per eV and atom at the Fermi level.", "The resistivity times λ is 11.5 × 10⁻¹⁶ Ω m² in the ab plane and 62.0 along c, with a harmonic mean of 15.8.", "The remaining notes are on the crystal's structure and ground state.", "Against the structure on which the magnetic orders were first compared, the lowest one's relaxation strains the crystal by up to 1.2% and shifts atoms by up to 0.10 Å."]}, "run_times": {"this_property": ["r²SCAN single point with band energies, 8 runs (10 atoms, 400 k-points, spin-polarised): from 33 s (bands at 56 k-points) to 81 s (bands at 320 k-points) on 16 vCPUs (AMD EPYC), summing to 8.0 min.", "BoltzTraP2, band interpolation and Boltzmann transport, 4 runs (10 atoms, 20 bands): from 5 s (56 irreducible k-points) to 13 s (630 irreducible k-points) on 4 vCPUs (AMD EPYC), summing to 31 s.", "Together these used 2.2 vCPU-hours."]}}